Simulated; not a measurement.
{"formula": "Ni7Ge", "space_group": "Fm-3m", "property": "relaxed structure and formation energy", "method": {"name": "r²SCAN", "program": "dft", "known_error": "On magnetic metals in our tests, it missed measured formation enthalpies by 0.08 eV per atom and volumes by 2% on average. Its competing phases and elements may have used one too. Put on one zero, their energies agreed within 0.13 meV per atom in nine of ten, but about one magnetic run in fifty ended in another state."}, "notes": ["A learned potential took the relaxation's first steps, and DFT finished it. No distortion of lower symmetry was looked for, except any that an order of spins or orbitals brings, so the crystal may be unstable against one.", "The hull is built from a list of measured and predicted phases of these elements, in the same method. Most of those were relaxed by a learned potential and then loosely by DFT, which in a few left the potential's cell as it was.", "In our tests the cohesive energies of 22 transition metals missed by 0.4 eV per atom on average, and a compound carries its elements' errors in proportion.", "The states at the Fermi level are averaged over about 0.1 eV.", "A label such as Ni1 counts that element's sites, in the structure's order.", "The formation energy is relative to ferromagnetic fcc Ni and diamond Ge.", "Our list of phases has no other structure of this formula, so none was compared.", "r²SCAN can give a metal moments that are too large, or that the real one lacks, and can choose the wrong order."], "values": {"formation_energy_eV_per_atom": -0.101, "energy_above_hull_meV_per_atom": 21, "cohesive_energy_eV_per_atom": 4.66, "band_gap_eV": 0.0, "states_at_fermi_level_per_eV_per_atom": 0.85, "unenhanced_sommerfeld_coefficient_mJ_per_K2_per_mol_of_atoms": 2.0, "density_g_per_cm3": 9.28, "volume_Å3_per_atom": 10.81, "magnetic_order": "ferromagnetic", "kind_of_order_is_decided_in_this_method": true, "net_moment_μB_per_formula_unit": 3.79, "dimensions_of_bonding": 3, "is_polar": false, "nearest_neighbours_Å": {"Ni–Ge": 2.48, "Ni–Ni": 2.48}, "neighbours": {"Ni1": "12 Ni at 2.48 Å [cuboctahedron]", "Ni2": "10 Ni at 2.48 Å and 2 Ge at 2.48 Å [cuboctahedron]", "Ge": "12 Ni at 2.48 Å [cuboctahedron]"}, "lowest_mixture_of_other_formulas": [{"formula": "Ni3Ge", "space_group": "Pm-3m", "share_of_atoms": 0.5, "formation_energy_eV_per_atom": -0.244, "structure_is_from": "the Materials Project"}, {"formula": "Ni", "share_of_atoms": 0.5}], "energy_above_that_mixture_meV_per_atom": 21}, "structure": {"cell": {"a": 7.02}, "sites": [["Ni", "4a", 0, 0, 0], ["Ni", "24d", 0, 0.25, 0.25], ["Ge", "4b", 0.5, 0.5, 0.5]], "relaxed_in": "r²SCAN", "before_relaxation": {"source": "a calculated one from the Alexandria database", "space_group": "Fm-3m", "cell": {"a": 7.096}, "sites": [["Ni", "4a", 0, 0, 0], ["Ni", "24d", 0, 0.25, 0.25], ["Ge", "4b", 0.5, 0.5, 0.5]]}}, "notes_on_the_results": {"notes": ["The relaxed crystal is itself among the listed phases, one from Alexandria."]}, "run_times": {"relaxation_and_ground_state": ["The learned potential PET-OMat, first guess at the structure, which DFT may not use (8 atoms): 9 s on 4 vCPUs (AMD EPYC).", "r²SCAN single point, 6 runs: from 3 s (8 atoms, 8×8×8 k-mesh, light settings) to 44 s (16 atoms, 256 k-points, spin-polarised, light settings) on 4 vCPUs, summing to 1.8 min.", "r²SCAN single point (16 atoms, 256 k-points, spin-polarised, light settings): 8 s on 16 vCPUs (AMD EPYC).", "r²SCAN relaxation, 4 runs (spin-polarised): from 19 s (8 atoms, 432 k-points, 5 steps) to 2.5 min (16 atoms, 500 k-points, 4 steps) on 4 vCPUs, summing to 4.7 min.", "r²SCAN single point, 6 runs (spin-polarised, light settings): from 15 s (8 atoms, 8×8×8 k-mesh) to 2.8 min (16 atoms, 256 k-points) on 4 vCPUs, summing to 7.6 min.", "r²SCAN single point with band energies (8 atoms, 1,024 k-points, bands at 96 k-points, spin-polarised): 14 s on 4 vCPUs (AMD EPYC 9R45).", "Together these used 60 vCPU-minutes."]}}